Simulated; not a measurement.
{"subject": "A step of wet etching: the Al–P bond of Al(OH)₂(H₂O)–PH₂, attacked in water by Br₂, as an oxidant, with 3 further water molecules", "context": "The cluster is a free molecule that stands for one site of AlP, with no lattice to hold it. A metal starts with at most four neighbours here, fewer than it has in many solids, and so may react far more easily than its film. Its levels include its uptake of water, which is taken to be fast, so they aren't like for like with a nonmetal's. It can take up only the case's own few waters, which it shares with any second metal, so it may still have too few. The etchant is met in bromine water, and HBr with an oxidant. Clusters and etchants are crossed systematically, so this needn't be a workable etch, and one step's rate isn't a film's etch rate.", "cluster_smiles": "[OH][Al:1]([OH])(<-[OH2])[PH2:2]", "etchant_smiles": "[Br:3][Br:4]", "numbered_atoms": "1 is the centre, 2 leaves it, and 3 or an atom like it attacks, and parts from 4. Protons on N, O, S and halogens are free to move, so the names are of the starting forms.", "total_charge": 0, "method": {"search": "A learned potential (OrbMol-v2), with a correction for the solvent that we fitted to DFT, searched at random for the complexes, intermediates and saddles, with protons passing directly or by way of the other molecules. It kept only paths on which the named etchant breaks the named bond, though a water may bind the centre too, and which leave the cluster's other bonds whole. So an attack by another of the molecules, on another bond or on a capping group may be faster. Most of that search ran on a quicker network that we taught to copy the potential, which then refined the lowest. A second search tried more of the waters on each metal, and other ways of sharing them and their protons, at the minima and saddles of the likelier paths, and a third did so again at those that then seemed to decide the barrier. DFT converged those that seemed clearly lower, and ωB97M-V chose among them. B3LYP-D4 binds each of a metal's ligands about 10 kJ/mol more weakly than ωB97M-V. That, and its liking for H₃O⁺, were then allowed for in choosing those forms, the paths and the side wells. All structures are closed shells, so no path by way of radicals, or of the solid's own electrons and holes, was searched.", "structures_and_vibrations": "B3LYP-D4 in PySCF, in a C-PCM continuum of water with SMD's radii (but at least 2 Å for metals), then converged the lowest candidates, followed each saddle downhill to both its ends by relaxations in short steps, and gave the vibrations, by differences of its forces. Its basis is def2-SVP on H to F, and def2-TZVP on heavier atoms without the main groups' f functions, with diffuse functions on N, chalcogens and halogens. Every structure, vibration and energy here is from DFT or beyond. ", "energies": "Final energies are single points by PySCF, in the def2-TZVPD basis with density fitting, in SMD's continuum of water at 25 °C, with SMD18's radii for Br and I and at least 2 Å for each metal. Elements past Kr have def2's scalar-relativistic core potentials, and there is no other relativity, no spin–orbit coupling and no counterpoise correction. The second continuum is C-PCM, with 1.2 times the van der Waals radii (1.32 Å for H, and at least 2.4 Å for metals) and no surface tensions. The values in a vacuum are on the same structures. There most ions with two or more negative charges don't bind their last electrons, which only the basis holds in. CCSD(T) is a composite estimate of its basis limit in a vacuum, with ωB97M-V's solvation energy added: Hartree–Fock in quadruple zeta, MP2's correlation extrapolated from triple and quadruple zeta (both by PySCF), and Psi4's DLPNO-CCSD(T) less its local MP2 in triple zeta, with its normal cut-offs, but for a tight one on pairs and looser ones on triples. The bases are jun-cc-pV(n+d)Z for H, B to F and Al to Cl, cc-pwCVnZ for the d block, and aug-cc-pwCVnZ less its highest diffuse shell for the heavier p block, with core potentials from Cu on. The d block's outer cores and the heavier p block's d shells are correlated, and other cores are frozen. On 14 small reactions of ours, the local approximation was 0.014 eV (0.6% of their mean size) from canonical CCSD(T) on average, and at most 0.04 eV (3%), and bound every complex a little too weakly.", "charges_and_bond_orders": "Charges, Wiberg's bond orders (both in intrinsic atomic orbitals) and frontier levels are ωB97M-V's in SMD. Atoms are numbered by their lines in that point's own structure, and angles are in degrees.", "free_energies": "A free energy adds to each method's energy the zero-point and thermal terms of a rigid rotor and harmonic oscillator, with Grimme's free-rotor entropy for soft modes, at 1 mol/L. Each state is the lowest arrangement that was found for it, with no symmetry number or entropy of conformers, so values are for one bond. Changes of conformer and of hydrogen bonds, the moves of protons away from an intermediate's centre or within the reactants' and products' complexes, and a metal's uptake of water are all taken to be fast.", "barriers_and_rates": "The barrier is the largest rise in free energy along the path, from the separate reactants, their complex, or any intermediate that is reached before that rise's top. B3LYP-D4, with estimated thermal terms, judges which minima off the path are so reached. But where such a minimum seemed deep enough to raise the barrier, and its way in lay within about 30 kJ/mol of that top, ωB97M-V at 25 °C settles it for all methods. Every method's barrier is along the path that is lowest by ωB97M-V, which needn't be its own lowest. Rates are Eyring's, with no tunnelling or recrossing. The continuum is that of pure water at 25 °C at every temperature, which is a rough stand-in for a hot or concentrated bath, and its own entropy is counted in the energy. Bringing molecules together costs a gas's entropy here, so a barrier from the separate reactants probably grows too fast with temperature, by roughly 15 kJ/mol in 100 K, and these rates give no reliable activation energy."}, "known_errors": "These calculations missed their check against measurements, in every method. On 31 measured rates of molecules in water, ωB97M-V's barriers are 13 kJ/mol (17%) off on average, which is over a hundredfold in rate. It orders 49 of 53 clearly different pairs of molecules' rates rightly, but its differences are about as far off as the measured ones are large. Against 19 etch rates of Si, Ge and their compounds, each taken as one site's barrier, it's 27 kJ/mol (30%) off, and orders only 16 of 21 clear pairs rightly, so it doesn't predict selectivities. Its 22 activation energies are 30 kJ/mol (51%) too low on average. No molecule tested an oxidation, fluoride's attack on Si, or any bond of Si or Ge but Si–O, and nothing tested HfO₂, ZrO₂, a low-k film or any III–V compound but AlN. For metals, ωB97M-V's barriers are 15 kJ/mol (29%) too low on average for eight exchanges on dissolved Al and Ga. Against nine etch rates of metals' oxides they are 44 (54%) too low, and order only 8 of 14 clear pairs rightly. The products' complex is the lowest oxidised form that was found, which may lie further steps beyond the last saddle. In our own tests, three new searches in place of the one, with an earlier and less thorough way of following them up, moved 102 barriers by 4 kJ/mol (6%) on average, 13 of them by over 10, and by at most 26. Converging and vibrating the structures again in a triple-zeta basis on every atom moved 21 smaller cases' barriers by 1.2 kJ/mol (1.4%) on average, and by at most 4. The forces leave out the grid's response. Adding it, on a finer grid, moved 34 structures' free energies by 0.3 kJ/mol on average (0.4% of a typical barrier), and by at most 3.", "separate_reactants": {"about": "The zero of every level is the cluster alone at 1 mol/L, and the etchant together with its waters at 1 mol/L, each in the continuum. Its metal has taken up no more water there, so the other levels include any that it then binds.", "cluster": {"centre": "Al2", "centre's_charge": 1.37, "centre's_neighbours": [{"atoms": "Al2–P5", "group": "PH₂, which leaves", "length_ang": 2.36, "bond_order": 0.81, "charge": -0.38}, {"atoms": "Al2–O1", "group": "OH", "length_ang": 1.745, "bond_order": 0.64, "charge": -0.99, "hydrogen_bonds_accepted": 0, "angle_from_the_leaving_atom": 114}, {"atoms": "Al2–O3", "group": "OH", "length_ang": 1.744, "bond_order": 0.65, "charge": -0.99, "hydrogen_bonds_accepted": 0, "angle_from_the_leaving_atom": 116}, {"atoms": "Al2–O4", "group": "OH₂", "length_ang": 1.909, "bond_order": 0.35, "charge": -0.7, "hydrogen_bonds_accepted": 0, "angle_from_the_leaving_atom": 111}], "highest_filled_eV": -8.719, "lowest_empty_eV": 0.568}, "etchant_with_its_waters": {"molecules": "Br₂ + 3 H₂O", "highest_filled_eV": -10.141}}, "mechanism": "oxidation in several steps", "lowest_path_found": [{"point": "the reactants' complex", "molecules": "AlH₆PO₃ + Br₂ + 3 H₂O", "free_energy_at_25_C_kJ_per_mol": {"ωB97M-V": 4.3, "PBE0-D3(BJ)": -3.2, "r²SCAN-D4": -3.5, "LC-ωPBE-D3(BJ)": 1.7, "ωB97M-V in C-PCM": -5.4}, "energy_without_thermal_terms_by_ωB97M-V_kJ_per_mol": -63.4, "centre": "Al2", "centre's_charge": 1.32, "centre's_neighbours": [{"atoms": "Al2–P5", "group": "PH₂, which leaves", "length_ang": 2.366, "bond_order": 0.81, "charge": -0.38}, {"atoms": "Al2–O1", "group": "OH", "length_ang": 1.75, "bond_order": 0.65, "charge": -0.99, "hydrogen_bonds_accepted": 0, "angle_from_the_leaving_atom": 121}, {"atoms": "Al2–O3", "group": "OH", "length_ang": 1.766, "bond_order": 0.59, "charge": -0.94, "hydrogen_bonds_accepted": 1, "angle_from_the_leaving_atom": 111}, {"atoms": "Al2–O4", "group": "OH₂", "length_ang": 1.854, "bond_order": 0.42, "charge": -0.75, "hydrogen_bonds_accepted": 0, "angle_from_the_leaving_atom": 104}]}, {"point": "held point 1", "what": "No lower saddle was found for this part, in which P5–Br6 forms and Br6–Br7 breaks. In its place this is the structure relaxed with Al2–Br6 held apart, from which DFT falls to this part's other end when it's let go. But that descent doesn't close the held bond, and stops with those atoms still 3.80 Å apart.", "force_left_on_that_bond_eV_per_ang": 0.15, "free_energy_at_25_C_kJ_per_mol": {"ωB97M-V": 3.3, "PBE0-D3(BJ)": -10.5, "r²SCAN-D4": -12.8, "LC-ωPBE-D3(BJ)": 0.6, "ωB97M-V in C-PCM": -5.2}, "energy_without_thermal_terms_by_ωB97M-V_kJ_per_mol": -53.9, "note": "By ωB97M-V, with the thermal terms, it lies under a neighbouring minimum, and so is no barrier from that side.", "centre": "Al2", "centre's_charge": 1.36, "centre's_neighbours": [{"atoms": "Al2–P5", "group": "PH₂, which leaves", "length_ang": 2.388, "bond_order": 0.77, "charge": -0.36}, {"atoms": "Al2–O1", "group": "OH", "length_ang": 1.757, "bond_order": 0.6, "charge": -0.94, "hydrogen_bonds_accepted": 1, "angle_from_the_leaving_atom": 118}, {"atoms": "Al2–O3", "group": "OH", "length_ang": 1.745, "bond_order": 0.65, "charge": -0.99, "hydrogen_bonds_accepted": 0, "angle_from_the_leaving_atom": 111}, {"atoms": "Al2–O4", "group": "OH₂", "length_ang": 1.838, "bond_order": 0.42, "charge": -0.76, "hydrogen_bonds_accepted": 0, "angle_from_the_leaving_atom": 106}, {"atoms": "Al2–Br6", "group": "Br(Br)", "length_ang": 4.405, "bond_order": 0, "charge": 0.02, "hydrogen_bonds_accepted": 0, "angle_from_the_leaving_atom": 52}], "other_imaginary_modes_counted_as_real_per_cm": ["14i"]}, {"point": "intermediate 1", "what": "an intermediate with the bond whole, and no new group other than water on the metal, after the oxidant has split", "molecules": "AlH₈PO₄Br⁺ + Br⁻ + 2 H₂O", "free_energy_at_25_C_kJ_per_mol": {"ωB97M-V": -198.7, "PBE0-D3(BJ)": -195.4, "r²SCAN-D4": -201.5, "LC-ωPBE-D3(BJ)": -205.6, "ωB97M-V in C-PCM": -206.9}, "energy_without_thermal_terms_by_ωB97M-V_kJ_per_mol": -286.1, "centre": "Al2", "centre's_charge": 1.39, "centre's_neighbours": [{"atoms": "Al2–P5", "group": "PH₂(Br), which leaves", "length_ang": 2.569, "bond_order": 0.44, "charge": 0.4}, {"atoms": "Al2–O1", "group": "OH", "length_ang": 1.742, "bond_order": 0.66, "charge": -0.98, "hydrogen_bonds_accepted": 0, "angle_from_the_leaving_atom": 113}, {"atoms": "Al2–O3", "group": "OH₂", "length_ang": 1.972, "bond_order": 0.33, "charge": -0.71, "hydrogen_bonds_accepted": 0, "angle_from_the_leaving_atom": 80}, {"atoms": "Al2–O4", "group": "OH", "length_ang": 1.744, "bond_order": 0.65, "charge": -0.99, "hydrogen_bonds_accepted": 0, "angle_from_the_leaving_atom": 117}, {"atoms": "Al2–O8", "group": "OH₂", "length_ang": 1.926, "bond_order": 0.36, "charge": -0.72, "hydrogen_bonds_accepted": 0, "angle_from_the_leaving_atom": 85}]}, {"point": "held point 2", "what": "No clearly lower saddle was found for this part, in which Al2–P5 breaks. So B3LYP-D4 held that bond at a series of lengths, and relaxed each structure from its neighbour, starting from an arrangement that the learned potential had searched for. All of that scan lies under a minimum with the bond whole, in another arrangement, so this is that minimum, with the bond held. Any barrier between the two arrangements isn't counted.", "scan's_lengths_ang": [2.56, 2.7, 2.85], "scan's_B3LYP-D4_energies_above_a_minimum_with_the_bond_whole_kJ_per_mol": [-26.9, -34.1, -40.7], "free_energy_at_25_C_kJ_per_mol": {"ωB97M-V": -199.9, "PBE0-D3(BJ)": -198.9, "r²SCAN-D4": -205.6, "LC-ωPBE-D3(BJ)": -208.7, "ωB97M-V in C-PCM": -206.3}, "energy_without_thermal_terms_by_ωB97M-V_kJ_per_mol": -281.9, "note": "By ωB97M-V, with the thermal terms, it lies under a neighbouring minimum, and so is no barrier from that side.", "centre": "Al2", "centre's_charge": 1.4, "centre's_neighbours": [{"atoms": "Al2–P5", "group": "PH₂(Br), which leaves", "length_ang": 2.536, "bond_order": 0.46, "charge": 0.41}, {"atoms": "Al2–O1", "group": "OH", "length_ang": 1.742, "bond_order": 0.67, "charge": -0.97, "hydrogen_bonds_accepted": 0, "angle_from_the_leaving_atom": 120}, {"atoms": "Al2–O3", "group": "OH₂", "length_ang": 1.949, "bond_order": 0.35, "charge": -0.7, "hydrogen_bonds_accepted": 0, "angle_from_the_leaving_atom": 86}, {"atoms": "Al2–O4", "group": "OH", "length_ang": 1.758, "bond_order": 0.6, "charge": -0.96, "hydrogen_bonds_accepted": 1, "angle_from_the_leaving_atom": 107}, {"atoms": "Al2–O8", "group": "OH₂", "length_ang": 1.934, "bond_order": 0.36, "charge": -0.72, "hydrogen_bonds_accepted": 0, "angle_from_the_leaving_atom": 82}]}, {"point": "the products' complex", "molecules": "AlH₁₂PO₆²⁺ + 2 Br⁻", "free_energy_at_25_C_kJ_per_mol": {"ωB97M-V": -345.5, "PBE0-D3(BJ)": -327.9, "r²SCAN-D4": -348.0, "LC-ωPBE-D3(BJ)": -354.0, "ωB97M-V in C-PCM": -367.7}, "energy_without_thermal_terms_by_ωB97M-V_kJ_per_mol": -436.8, "centre": "Al2", "centre's_charge": 1.46, "centre's_neighbours": [{"atoms": "Al2–P5", "group": "PH₃(O), which leaves", "length_ang": 3.261, "bond_order": 0, "charge": 1.26}, {"atoms": "Al2–O1", "group": "OH₂", "length_ang": 1.965, "bond_order": 0.35, "charge": -0.71, "hydrogen_bonds_accepted": 0}, {"atoms": "Al2–O3", "group": "O(P)", "length_ang": 1.872, "bond_order": 0.43, "charge": -0.96, "hydrogen_bonds_accepted": 0}, {"atoms": "Al2–O4", "group": "OH", "length_ang": 1.779, "bond_order": 0.58, "charge": -1.01, "hydrogen_bonds_accepted": 0}, {"atoms": "Al2–O8", "group": "OH₂", "length_ang": 1.961, "bond_order": 0.34, "charge": -0.7, "hydrogen_bonds_accepted": 0}, {"atoms": "Al2–O9", "group": "OH₂", "length_ang": 1.97, "bond_order": 0.32, "charge": -0.69, "hydrogen_bonds_accepted": 0}, {"atoms": "Al2–O10", "group": "OH₂", "length_ang": 1.968, "bond_order": 0.34, "charge": -0.7, "hydrogen_bonds_accepted": 0}]}], "barrier": {"at_25_C_kJ_per_mol": {"ωB97M-V": 4.3, "PBE0-D3(BJ)": 0.0, "r²SCAN-D4": 0.0, "LC-ωPBE-D3(BJ)": 1.7, "ωB97M-V in C-PCM": 0.6}, "range_over_the_methods_kJ_per_mol": 4.3, "by_ωB97M-V_it_runs": "from the separate reactants to the reactants' complex", "its_parts_by_ωB97M-V_kJ_per_mol": {"energy_in_a_vacuum": -147.3, "the_continuum": 83.8, "zero_point_energy": 9.8, "thermal_enthalpy": -2.3, "minus_T_times_entropy": 60.3}, "the_same_rise_by_the_structures'_B3LYP-D4_kJ_per_mol": -5.4}, "rates": [{"celsius": 25, "barrier_by_ωB97M-V_kJ_per_mol": 4.3, "log10_of_the_rate_per_second_with_1_mol_per_L_of_etchant": {"ωB97M-V": 12.0, "PBE0-D3(BJ)": 12.8, "r²SCAN-D4": 12.8, "LC-ωPBE-D3(BJ)": 12.5, "ωB97M-V in C-PCM": 12.7}}, {"celsius": 80, "barrier_by_ωB97M-V_kJ_per_mol": 16.0, "log10_of_the_rate_per_second_with_1_mol_per_L_of_etchant": {"ωB97M-V": 10.5, "PBE0-D3(BJ)": 11.6, "r²SCAN-D4": 11.7, "LC-ωPBE-D3(BJ)": 10.9, "ωB97M-V in C-PCM": 11.9}}], "net_reaction": {"about": "That bond's reaction with the neutral reagent, between separate molecules in the continuum with no explicit water, each at 1 mol/L but for water, which is pure. The path's own products may differ from these, as by taking up water. Against eight measured equilibria, ωB97M-V's net reactions are 28 kJ/mol (109%) too favourable for the four in which HF replaces a borate's OH, and 6 (47%) off on average for the rest.", "smiles": "BrBr + [OH][Al]([OH])(<-[OH2])[PH2] >> PBr + [OH][Al]([OH])(<-[OH2])[Br]", "free_energy_at_25_C_kJ_per_mol": {"ωB97M-V": -247.2, "PBE0-D3(BJ)": -237.1, "r²SCAN-D4": -243.1, "LC-ωPBE-D3(BJ)": -243.6, "CCSD(T)": -242.5, "ωB97M-V in C-PCM": -245.5}, "energy_without_thermal_terms_by_ωB97M-V_kJ_per_mol": -246.8}, "other_saddles_or_held_points": {"about": "These are the structures' own B3LYP-D4 energies, with no thermal terms, above the reactants' complex. None is on the paths above.", "list": [{"between": ["the products' complex", "an intermediate with the bond whole, and a new group other than water on the metal, after the oxidant has split"], "is_a_saddle": true, "energy_kJ_per_mol": -236.3, "changing_bonds_ang": ["Al–P 3.09"]}, {"between": ["the products' complex", "an intermediate with the bond whole, and no new group other than water on the metal, after the oxidant has split"], "is_a_saddle": true, "energy_kJ_per_mol": -216.5, "changing_bonds_ang": ["Al–P 2.95"]}, {"between": ["the products' complex", "an intermediate with the bond whole, and a new group other than water on the metal, after the oxidant has split"], "is_a_saddle": true, "energy_kJ_per_mol": -202.8, "changing_bonds_ang": ["Al–P 2.69", "Al–Br 2.50"]}, {"between": ["an intermediate with the bond whole, and no new group other than water on the metal, after the oxidant has split", "an intermediate with the bond whole, and a new group other than water on the metal, after the oxidant has split"], "is_a_saddle": true, "energy_kJ_per_mol": -199.9, "changing_bonds_ang": ["Al–Br 3.28"]}, {"between": ["intermediate 1", "an intermediate with the bond whole, and no new group other than water on the metal, after the oxidant has split"], "is_a_saddle": true, "energy_kJ_per_mol": -195.8, "changing_bonds_ang": ["Al–P 2.58", "P–Br 4.00", "P–Br 2.25", "O–H 0.98"]}, {"between": ["an intermediate with the bond whole, and no new group other than water on the metal, after the oxidant has split", "an intermediate with the bond whole, and a new group other than water on the metal, after the oxidant has split"], "is_a_saddle": true, "energy_kJ_per_mol": -184.5, "changing_bonds_ang": ["Al–Br 3.66", "P–Br 2.77", "O–H 1.15", "O–H 1.28"]}, {"between": ["an intermediate with the bond whole, and no new group other than water on the metal, after the oxidant has split", "an intermediate with the bond whole, and no new group other than water on the metal, after the oxidant has split"], "is_a_saddle": true, "energy_kJ_per_mol": -169.3, "changing_bonds_ang": ["P–Br 2.61", "P–O 1.85", "O–H 1.14", "O–H 1.29"]}, {"between": ["the products' complex", "a side reaction's product"], "is_a_saddle": true, "energy_kJ_per_mol": 29.1, "changing_bonds_ang": ["Al–P 2.88", "Al–Br 3.44", "P–Br 2.94"]}, {"between": ["the reactants' complex", "an intermediate with the bond whole, and no new group other than water on the metal"], "is_a_saddle": true, "energy_kJ_per_mol": 46.2, "changing_bonds_ang": ["P–H 1.72", "O–H 1.23"]}, {"between": ["intermediate 1", "a side reaction's product"], "is_a_saddle": true, "energy_kJ_per_mol": 47.5, "changing_bonds_ang": ["P–Br 3.32", "P–H 1.64", "O–H 1.32"]}, {"between": ["intermediate 1", "an intermediate with the bond whole, and no new group other than water on the metal"], "is_a_saddle": true, "energy_kJ_per_mol": 51.5, "changing_bonds_ang": ["P–Br 3.35", "P–H 1.67", "O–H 1.28", "O–H 1.03", "O–H 1.54"]}]}, "starts_in_the_search": 20922, "doubts": ["Some of these results are doubtful; see the notes after them."], "series": ["Al(OH)₂(H₂O) bound to an element of group V, in which what changes is the group that leaves", "M(OH)₂(H₂O)–PH₂, in which what changes is the element M", "Al(OH)₂(H₂O)–PH₂ with each etchant"], "structures_ang": {"the separate cluster": ["O 0.101 -1.007 1.812", "Al 0.025 -0.555 0.128", "O 0.577 -1.801 -0.960", "O 1.536 0.599 -0.050", "P -1.968 0.542 -0.502", "H -0.413 -0.489 2.446", "H -0.078 -2.422 -1.308", "H 1.779 0.935 -0.931", "H 1.648 1.335 0.578", "H -1.401 1.230 -1.612", "H -1.808 1.633 0.399"], "the reactants' complex": ["O -0.425 -2.094 -1.880", "Al -0.115 -1.432 -0.291", "O -1.606 -0.752 0.369", "O 1.047 -0.059 -0.740", "P 1.055 -2.675 1.347", "Br -1.696 2.882 3.134", "Br 0.321 1.931 2.343", "O -2.404 1.558 -0.745", "O -0.008 1.990 -1.890", "O 2.486 0.798 1.333", "H -1.110 -2.772 -1.959", "H -1.660 -0.648 1.329", "H 1.662 0.271 -0.030", "H 0.669 0.753 -1.234", "H 1.941 -3.331 0.447", "H 0.125 -3.752 1.391", "H -3.139 1.366 -1.346", "H -2.167 0.683 -0.328", "H -0.061 1.897 -2.854", "H -0.944 1.898 -1.559", "H 3.236 1.410 1.254", "H 2.795 0.077 1.908"], "held point 1": ["O -1.411 -0.479 1.387", "Al -1.383 -0.140 -0.337", "O -2.790 -0.786 -1.140", "O 0.081 -1.116 -0.867", "P -0.955 2.099 -1.047", "Br 0.731 3.034 1.869", "Br 1.737 3.822 3.884", "O 0.870 -0.836 2.762", "O 2.271 -0.736 0.459", "O 0.503 -1.462 -3.434", "H -2.058 -0.004 1.927", "H 2.619 0.162 0.346", "H 0.973 -0.957 -0.402", "H 0.244 -1.253 -1.852", "H -1.687 2.855 -0.093", "H 0.343 2.359 -0.511", "H -2.997 -0.470 -2.030", "H -0.006 -0.729 2.299", "H 0.854 -1.728 3.140", "H 1.868 -0.752 1.369", "H -0.027 -2.196 -3.787", "H 0.217 -0.686 -3.943"], "intermediate 1": ["O -2.245 -1.035 1.655", "Al -0.855 -0.780 0.636", "O 0.290 -0.683 2.238", "O 0.139 -1.939 -0.207", "P -0.144 1.685 0.506", "Br 3.257 -1.317 1.195", "Br -1.713 2.849 1.708", "O -1.826 -0.427 -0.989", "O -0.131 0.165 -2.863", "O 1.742 0.782 -0.910", "H -3.112 -1.073 1.230", "H 1.258 -0.874 2.093", "H 1.023 -2.118 0.152", "H -2.589 0.173 -0.989", "H -0.207 2.454 -0.665", "H 0.989 2.200 1.152", "H -1.246 -0.208 -1.795", "H 0.004 -1.200 3.012", "H 0.647 0.312 -2.276", "H 0.103 -0.599 -3.414", "H 2.367 1.498 -1.106", "H 2.250 0.136 -0.363"], "held point 2": ["O -2.073 -0.790 1.874", "Al -0.772 -0.628 0.727", "O 0.493 -0.791 2.200", "O 0.090 -1.783 -0.281", "P 0.268 1.651 0.327", "Br 3.640 -0.503 1.729", "Br -1.077 3.164 1.442", "O -1.901 -0.059 -0.736", "O -0.759 0.235 -3.063", "O 1.843 0.280 -0.929", "H -2.980 -0.655 1.571", "H 1.486 -0.724 2.079", "H 0.714 -2.370 0.167", "H -1.507 0.010 -1.665", "H 0.241 2.292 -0.918", "H 1.485 2.069 0.881", "H -2.798 -0.425 -0.811", "H 0.276 -0.385 3.056", "H 0.162 0.472 -2.863", "H -0.695 -0.588 -3.573", "H 2.540 0.088 -0.258", "H 1.323 -0.559 -0.956"], "the products' complex": ["O 0.394 0.479 -1.313", "Al 0.552 -0.638 0.297", "O -0.945 0.186 1.062", "O 0.865 -1.804 1.604", "P -2.160 1.080 0.873", "Br 0.442 3.498 -0.160", "Br -2.283 -0.388 -2.879", "O -0.537 -1.924 -0.706", "O 2.154 -1.344 -0.607", "O 1.635 0.814 1.066", "H 0.429 1.460 -1.157", "H 1.387 1.747 0.816", "H 0.375 -1.650 2.421", "H 2.600 0.750 0.982", "H -3.349 0.370 1.094", "H -2.268 1.629 -0.409", "H -0.985 -2.583 -0.151", "H -1.199 -1.605 -1.379", "H 2.837 -1.749 -0.047", "H -0.385 0.326 -1.913", "H -2.169 2.148 1.778", "H 2.610 -0.804 -1.273"]}, "notes_on_the_results": {"doubts": ["The highest point of the climb is the reactants' complex, and no saddle, so the barrier is only a rough one."]}, "run_times": ["search by a learned potential (OrbMol-v2) plus a model of solvation, 9 runs (11 to 22 atoms): 80 to 1,778 s each on 16 vCPUs (AMD EPYC, Intel Xeon).", "convergence of saddles, with the descents to their ends, by B3LYP-D4 in C-PCM water, in PySCF, 34 runs (22 atoms): 100 to 2,401 s each on 8 vCPUs (AMD EPYC, Intel Xeon).", "relaxation of the lowest candidates by B3LYP-D4 in C-PCM water, in PySCF, 13 runs (22 atoms): 86 to 948 s each on 8 vCPUs (AMD EPYC, Intel Xeon).", "vibrations by B3LYP-D4 in C-PCM water, in PySCF, 10 runs (22 atoms): 644 to 1,014 s each on 16 vCPUs (AMD EPYC, Intel Xeon).", "def2-TZVPD single points in PySCF, in four functionals in SMD water, and in ωB97M-V also in C-PCM and a vacuum, 15 runs (2 to 22 atoms): 29 to 1,209 s each on 4 vCPUs (AMD EPYC, Intel Xeon).", "relaxed scan of a bond by B3LYP-D4 in C-PCM water, in PySCF (22 atoms): 327 s on 8 vCPUs (Intel Xeon).", "relaxation of the lowest candidates by B3LYP-D4 in C-PCM water, in PySCF, 5 runs (2 to 11 atoms): 15 to 306 s each on 4 vCPUs (AMD EPYC).", "vibrations by B3LYP-D4 in C-PCM water, in PySCF, 5 runs (2 to 11 atoms): 10 to 270 s each on 4 vCPUs (AMD EPYC).", "search by a learned potential (OrbMol-v2) plus a model of solvation, 3 runs (2 to 9 atoms): 14 to 210 s each on 4 vCPUs (AMD EPYC, Intel Xeon)."]}